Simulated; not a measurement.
{"series": "The Hf–Pt system: Hall coefficients", "what_changes": "the structure, and the share of Pt where the formulas differ", "about": "These values are gathered from the members' own records, and the series may have further members that aren't given here. A pair of members is compared in the methods that have both. The methods disagree on it if two put it in opposite orders, each by more than any stated margin, and it's otherwise too close to tell if one is within that margin. Signs are counted likewise. A percentage is null where the mean size is within the margin. Agreement between methods doesn't show that they're right.", "quantities": [{"quantity": "the mean weak-field Hall coefficient at 295 K, for equal mean free paths, in 1e-10 m³/C", "methods_and_checks": ["Plane-wave PAW DFT, on perfect crystals at zero pressure, some of which may really be disordered, or stable only at another pressure or temperature. The main method is r²SCAN. Every method takes the main one's 0 K lattice. The transport is semiclassical, and the scattering isn't calculated: all states are assumed to have equal paths. The mean is a third of the Hall tensor's trace, and is negative for electrons. Our Hall coefficients missed their lab check, which was fixed beforehand for equal paths. In 15 nonmagnetic compounds at room temperature, two of them silicides and none an aluminide, the main method's differed from the measured ones by a median 59%, with one sign wrong, and 5 of 14 elements' signs were wrong too. For equal times the compounds' differed by 57%, with no sign wrong. With the phonons' own scattering they differed by 39%, with no sign wrong, in the 14 that gave a value. Most of the measurements are of films or were read off figures, and three doubtful ones were left out. Other studies of three of our worst misses, which we looked for only afterwards, differ from those used by up to tenfold and lie nearer to ours, so these figures may overstate our errors up to twofold."], "members": [{"member": "HfPt (Cmcm)", "note": "Its lattice has imaginary harmonic phonons at 295 K in PBEsol, of up to 2.4i meV. Whether the real crystal keeps this structure wasn't calculated.", "r²SCAN": -1.37, "PBEsol": -1.3, "LAK": -0.677, "HSE06": -0.793, "r²SCAN with spin–orbit coupling": -0.806}, {"member": "Hf2Pt3 (I4/mmm)", "note": "In HSE06 the program warned of a possible lower state, with a gap or unpaired spins, though true metals can get that warning too. None was searched for. Its lattice has imaginary harmonic phonons at 295 K in r²SCAN, of up to 3.7i meV. Whether the real crystal keeps this structure wasn't calculated. In r²SCAN the program warned that its phonons hadn't converged with their meshes. For a field along at least one axis, the Hall coefficient's sign depends on the scattering.", "r²SCAN": 0.716, "PBEsol": 0.725, "LAK": 0.931, "HSE06": 1.1, "r²SCAN with spin–orbit coupling": 0.51}, {"member": "HfPt3 (P6_3/mmc)", "note": "For a field along at least one axis, the Hall coefficient's sign depends on the scattering. In r²SCAN its bands' parts of the mean Hall coefficient for equal paths nearly cancel, so unequal scattering could change even its sign.", "r²SCAN": 7.05, "PBEsol": 7.8, "LAK": 7.47, "HSE06": 7.67, "r²SCAN with spin–orbit coupling": 12.0}], "agreement": {"margin": 0.05, "all methods": {"on_each_member's_sign": {"agree": 3, "disagree": 0}, "on_each_pair's_order": {"agree": 3, "disagree": 0}}, "PBEsol against r²SCAN": {"on_each_member's_sign": {"agree": 3, "disagree": 0}, "on_each_pair's_order": {"agree": 3, "disagree": 0}, "mean_difference": 0.276, "mean_absolute_difference_as_percent_of_the_mean_size": 9.1, "mean_absolute_difference_in_changes_between_members_as_percent_of_their_mean_size": 8.8}, "LAK against r²SCAN": {"on_each_member's_sign": {"agree": 3, "disagree": 0}, "on_each_pair's_order": {"agree": 3, "disagree": 0}, "mean_difference": 0.443, "mean_absolute_difference_as_percent_of_the_mean_size": 14.5, "mean_absolute_difference_in_changes_between_members_as_percent_of_their_mean_size": 5.7}, "HSE06 against r²SCAN": {"on_each_member's_sign": {"agree": 3, "disagree": 0}, "on_each_pair's_order": {"agree": 3, "disagree": 0}, "mean_difference": 0.527, "mean_absolute_difference_as_percent_of_the_mean_size": 17.3, "mean_absolute_difference_in_changes_between_members_as_percent_of_their_mean_size": 2.8}, "r²SCAN with spin–orbit coupling against r²SCAN": {"on_each_member's_sign": {"agree": 3, "disagree": 0}, "on_each_pair's_order": {"agree": 3, "disagree": 0}, "mean_difference": 1.77, "mean_absolute_difference_as_percent_of_the_mean_size": 62.6, "mean_absolute_difference_in_changes_between_members_as_percent_of_their_mean_size": 61.2}}}, {"quantity": "the mean weak-field Hall coefficient at 295 K, for equal relaxation times, in 1e-10 m³/C", "methods_and_checks": ["Plane-wave PAW DFT, on perfect crystals at zero pressure, some of which may really be disordered, or stable only at another pressure or temperature. The main method is r²SCAN. Every method takes the main one's 0 K lattice. The transport is semiclassical, and the scattering isn't calculated: all states are assumed to have equal times. The mean is a third of the Hall tensor's trace, and is negative for electrons. Our Hall coefficients missed their lab check, which was fixed beforehand for equal paths. In 15 nonmagnetic compounds at room temperature, two of them silicides and none an aluminide, the main method's differed from the measured ones by a median 59%, with one sign wrong, and 5 of 14 elements' signs were wrong too. For equal times the compounds' differed by 57%, with no sign wrong. With the phonons' own scattering they differed by 39%, with no sign wrong, in the 14 that gave a value. Most of the measurements are of films or were read off figures, and three doubtful ones were left out. Other studies of three of our worst misses, which we looked for only afterwards, differ from those used by up to tenfold and lie nearer to ours, so these figures may overstate our errors up to twofold."], "members": [{"member": "HfPt (Cmcm)", "note": "Its lattice has imaginary harmonic phonons at 295 K in PBEsol, of up to 2.4i meV. Whether the real crystal keeps this structure wasn't calculated.", "r²SCAN": -4.08, "PBEsol": -3.67, "LAK": -3.83, "HSE06": -4.14, "r²SCAN with spin–orbit coupling": -3.97}, {"member": "Hf2Pt3 (I4/mmm)", "note": "In HSE06 the program warned of a possible lower state, with a gap or unpaired spins, though true metals can get that warning too. None was searched for. Its lattice has imaginary harmonic phonons at 295 K in r²SCAN, of up to 3.7i meV. Whether the real crystal keeps this structure wasn't calculated. In r²SCAN the program warned that its phonons hadn't converged with their meshes. For a field along at least one axis, the Hall coefficient's sign depends on the scattering.", "r²SCAN": 0.436, "PBEsol": 0.407, "LAK": 0.546, "HSE06": 0.578, "r²SCAN with spin–orbit coupling": 0.305}, {"member": "HfPt3 (P6_3/mmc)", "note": "For a field along at least one axis, the Hall coefficient's sign depends on the scattering. In r²SCAN its bands' parts of the mean Hall coefficient for equal paths nearly cancel, so unequal scattering could change even its sign.", "r²SCAN": 45.4, "PBEsol": 55.5, "LAK": 42.5, "HSE06": 45.9, "r²SCAN with spin–orbit coupling": 68.9}], "agreement": {"margin": 0.05, "all methods": {"on_each_member's_sign": {"agree": 3, "disagree": 0}, "on_each_pair's_order": {"agree": 3, "disagree": 0}}, "PBEsol against r²SCAN": {"on_each_member's_sign": {"agree": 3, "disagree": 0}, "on_each_pair's_order": {"agree": 3, "disagree": 0}, "mean_difference": 3.49, "mean_absolute_difference_as_percent_of_the_mean_size": 21.1, "mean_absolute_difference_in_changes_between_members_as_percent_of_their_mean_size": 20.5}, "LAK against r²SCAN": {"on_each_member's_sign": {"agree": 3, "disagree": 0}, "on_each_pair's_order": {"agree": 3, "disagree": 0}, "mean_difference": -0.847, "mean_absolute_difference_as_percent_of_the_mean_size": 6.5, "mean_absolute_difference_in_changes_between_members_as_percent_of_their_mean_size": 6.4}, "HSE06 against r²SCAN": {"on_each_member's_sign": {"agree": 3, "disagree": 0}, "on_each_pair's_order": {"agree": 3, "disagree": 0}, "mean_difference": 0.194, "mean_absolute_difference_as_percent_of_the_mean_size": 1.4, "mean_absolute_difference_in_changes_between_members_as_percent_of_their_mean_size": 1.1}, "r²SCAN with spin–orbit coupling against r²SCAN": {"on_each_member's_sign": {"agree": 3, "disagree": 0}, "on_each_pair's_order": {"agree": 3, "disagree": 0}, "mean_difference": 7.83, "mean_absolute_difference_as_percent_of_the_mean_size": 47.6, "mean_absolute_difference_in_changes_between_members_as_percent_of_their_mean_size": 47.8}}}, {"quantity": "the transverse magnetoresistance at 295 K, in 10 T and for a path of 10 nm, in %", "methods_and_checks": ["Plane-wave PAW DFT, on perfect crystals at zero pressure, some of which may really be disordered, or stable only at another pressure or temperature. The main method is r²SCAN. Every method takes the main one's 0 K lattice. The transport is semiclassical, and the scattering isn't calculated: all states are assumed to have equal paths. It's a mean over three axes at right angles, and has no lab check."], "members": [{"member": "HfPt (Cmcm)", "note": "Its lattice has imaginary harmonic phonons at 295 K in PBEsol, of up to 2.4i meV. Whether the real crystal keeps this structure wasn't calculated.", "r²SCAN": 1.4, "PBEsol": 1.4, "LAK": 1.3, "HSE06": 1.2, "r²SCAN with spin–orbit coupling": 1.2}, {"member": "Hf2Pt3 (I4/mmm)", "note": "In HSE06 the program warned of a possible lower state, with a gap or unpaired spins, though true metals can get that warning too. None was searched for. Its lattice has imaginary harmonic phonons at 295 K in r²SCAN, of up to 3.7i meV. Whether the real crystal keeps this structure wasn't calculated. In r²SCAN the program warned that its phonons hadn't converged with their meshes.", "r²SCAN": 1.1, "PBEsol": 1.2, "LAK": 1.1, "HSE06": 1.0, "r²SCAN with spin–orbit coupling": 0.88}, {"member": "HfPt3 (P6_3/mmc)", "r²SCAN": 1.5, "PBEsol": 1.6, "LAK": 1.5, "HSE06": 1.4, "r²SCAN with spin–orbit coupling": 1.7}], "agreement": {"margin": 0.01, "all methods": {"on_each_member's_sign": {"agree": 3, "disagree": 0}, "on_each_pair's_order": {"agree": 3, "disagree": 0}}, "PBEsol against r²SCAN": {"on_each_member's_sign": {"agree": 3, "disagree": 0}, "on_each_pair's_order": {"agree": 3, "disagree": 0}, "mean_difference": 0.0667, "mean_absolute_difference_as_percent_of_the_mean_size": 5.0, "mean_absolute_difference_in_changes_between_members_as_percent_of_their_mean_size": 25.0}, "LAK against r²SCAN": {"on_each_member's_sign": {"agree": 3, "disagree": 0}, "on_each_pair's_order": {"agree": 3, "disagree": 0}, "mean_difference": -0.0333, "mean_absolute_difference_as_percent_of_the_mean_size": 2.5, "mean_absolute_difference_in_changes_between_members_as_percent_of_their_mean_size": 25.0}, "HSE06 against r²SCAN": {"on_each_member's_sign": {"agree": 3, "disagree": 0}, "on_each_pair's_order": {"agree": 3, "disagree": 0}, "mean_difference": -0.133, "mean_absolute_difference_as_percent_of_the_mean_size": 10.0, "mean_absolute_difference_in_changes_between_members_as_percent_of_their_mean_size": 25.0}, "r²SCAN with spin–orbit coupling against r²SCAN": {"on_each_member's_sign": {"agree": 3, "disagree": 0}, "on_each_pair's_order": {"agree": 3, "disagree": 0}, "mean_difference": -0.0733, "mean_absolute_difference_as_percent_of_the_mean_size": 15.5, "mean_absolute_difference_in_changes_between_members_as_percent_of_their_mean_size": 105.0}}}]}